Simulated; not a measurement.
{"formula": "V6WRu", "space_group": "Amm2", "property": "Mössbauer parameters", "of": {"nucleus": "99Ru"}, "method": {"name": "r²SCAN", "program": "dft", "known_error": "In our tests its isomer shifts missed 11 measured ones by 0.06 mm/s on average, of a range of 1.9."}, "notes": ["The parameters are for atoms at rest. Velocities are for the γ ray of 89.4 keV. The coupling is eQVzz, for the excited level's tabulated quadrupole moment Q of +231 mb (Stone, IAEA, INDC(NDS)-0833, 2021).", "The hyperfine field rests on the calculated magnetic order, leaves out its orbital and dipolar parts, which can be as large, and isn't given as a value. In our tests on two oxides, with parallel spins, it was 0.9 and 2.9 times the measured one.", "The isomer shift is against Ru metal, from the density at the nucleus by a straight line that is fitted to the measured shifts of 11 sites. Four of those are complex ions, which we calculated in salts of our own choice. We haven't compared this nucleus's calculated couplings with measured ones.", "Spin–orbit coupling is left out, which can move the gradients at and beside W. In our tests it moved some heavy elements' by next to nothing, and Bi's in Bi₂Se₃ by over half.", "The gradients are those of the magnetic state, whose order, uneven filling of the orbitals or slight distortion can give a site a gradient or an asymmetry that the structure's symmetry forbids."], "caution": "Some of these results are doubtful; see the notes after them.", "structure": {"cell": {"a": 4.265, "b": 6.019, "c": 8.422}, "sites": [["V", "2a", 0, 0, 0], ["V", "2b", 0.5, 0, 0.2423], ["V", "4d", 0, 0.2487, 0.2448], ["V", "4e", 0.5, 0.2469, 0.9949], ["W", "2a", 0, 0, 0.4919], ["Ru", "2b", 0.5, 0, 0.747]], "relaxed_in": "r²SCAN", "starting_structure": "a calculated one from the Alexandria database"}, "values": {"sites": {"Ru": {"isomer_shift_mm_per_s": 0.23, "quadrupole_coupling_mm_per_s": 0.04, "Vzz_1e21_V_per_m2": 0.45, "asymmetry": 0.07, "Vzz_axis": "along c", "contact_hyperfine_field_T": null}}}, "ground_state": {"method": "r²SCAN", "program": "dft", "energy_above_hull_meV_per_atom": 16, "magnetic_order": "ferromagnetic", "kind_of_order_is_decided_in_this_method": false}, "notes_on_the_results": {"notes": ["At Ru, a coarser mesh of k-points changes the quadrupole coupling by 0.01 mm/s.", "At Ru the calculation gives a contact hyperfine field of −1.1 T, counted as positive along the crystal's net spin moment.", "By Löwdin's projections, Ru's d orbitals hold 7.33 electrons, and dxy + dx²−y² − (dxz + dyz)/2 − dz² is 0.00, with z along the axis of Vzz. These counts move charge from anions to cations, so they compare only between sites with like neighbours, and to about 0.03 electron. A positive imbalance makes Vzz more positive, but uneven p orbitals, which aren't counted, often outweigh it.", "The remaining notes are on the crystal's structure and ground state.", "The magnetic order is undecided, since the lowest states are too close to rank with confidence. DFT often gives a metal weak moments that the real one lacks, so this one's may not be real."]}, "run_times": {"this_property": ["r²SCAN single point with electric field gradients, 2 runs (8 atoms, spin-polarised): 2.1 min (1,728 k-points) and 3.8 min (3,840 k-points) on 16 vCPUs (AMD EPYC).", "r²SCAN single point (8 atoms, 768 k-points, spin-polarised): 76 s on 16 vCPUs (AMD EPYC).", "Together these used 1.9 vCPU-hours."]}}